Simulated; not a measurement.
{"formula": "KGaSe2", "space_group": "C2/c", "property": "band gap", "method": {"name": "HSE06, without phonons or spin–orbit coupling, but for the values that name the coupling", "program": "dft", "known_error": "In our tests on 150 semiconductors to which it gave 1 to 4 eV, HSE06 missed the measured gap by 0.3 eV on average, and was up to about 1 eV too narrow in ionic ones."}, "structure": {"cell": {"a": 10.878, "b": 10.877, "c": 15.364, "beta": 100.21}, "sites": [["K", "8f", 0.0357, 0.1872, 0.3912], ["K", "8f", 0.216, 0.438, 0.1137], ["Ga", "8f", 0.1018, 0.1889, 0.6624], ["Ga", "8f", 0.1456, 0.4363, 0.8375], ["Se", "4e", 0, 0.4279, 0.25], ["Se", "4e", 0, 0.9468, 0.25], ["Se", "8f", 0.0464, 0.3129, 0.9354], ["Se", "8f", 0.2042, 0.0624, 0.5669], ["Se", "8f", 0.2405, 0.1876, 0.2499]], "relaxed_in": "r²SCAN+rVV10", "starting_structure": "a calculated one from the Materials Cloud three-dimensional crystals database, as copied in the data set Massive Atomic Diversity"}, "values": {"band_gap_eV": 2.96, "gap_type": "direct", "valence_top_at": "Γ", "conduction_bottom_at": "Γ", "least_direct_gap_eV": 2.96, "band_gap_with_spin_orbit_eV": 2.95}, "ground_state": {"method": "r²SCAN+rVV10", "program": "dft", "energy_above_hull_meV_per_atom": 0, "band_gap_eV": 2.42, "magnetic_order": "none"}, "notes_on_the_results": {"notes": ["The gap with spin–orbit coupling is HSE06's, less the 0.01 eV that the coupling takes from the gap in r²SCAN on this structure."]}, "run_times": {"this_property": ["HSE06 single point with band energies (32 atoms, 12 k-points, bands at 3 k-points): 46 s on 32 vCPUs (AMD EPYC).", "r²SCAN single point (32 atoms, 16 k-points): 28 s on 4 vCPUs (AMD EPYC).", "r²SCAN single point (32 atoms, 48 k-points): 18 s on 16 vCPUs (AMD EPYC).", "r²SCAN single point with band energies, 2 runs (32 atoms, 16 k-points): 15 s (bands at 10 k-points) and 44 s (bands at 51 k-points) on 16 vCPUs (AMD EPYC).", "r²SCAN+SOC single point with band energies (32 atoms, 16 k-points, with a search for the band edges over many further k-points): 44 s on 16 vCPUs (AMD EPYC).", "Together these used 59 vCPU-minutes.", "Of these, the runs added for a study of the band edges with spin–orbit coupling (methods run: r²SCAN, r²SCAN+SOC) used 34 vCPU-minutes.", "A calculation may also rest on runs that weren't added for it."]}}